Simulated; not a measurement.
{"formula": "Pd", "space_group": "Fm-3m", "property": "the elastic constants, and the bulk, shear and Young's moduli, in HSE06", "method": {"name": "small strains in HSE06, starting from the crystal as relaxed in HSE06", "program": "dft", "run_in": "HSE06", "in_general": "The crystal is relaxed in HSE06, with D3 dispersion if its ground state is in HSE06+D3 or has layers, chains or molecules, and strained slightly along each independent direction, in its magnetic order. Each cell's atoms are relaxed on a coarse k-mesh, and r²SCAN's change of stress on a fine one corrects for that, except in magnetic, correlated or nearly gapless insulators. The moduli are Hill's means at 0 K. The DFT code relaxes the crystal and each strained cell's atoms, and gives the stresses. Our own scripts combine them and fit the constants."}, "caution": "Some of these results are doubtful; see the notes after them.", "values": {"bulk_modulus_in_HSE06_in_GPa": null, "shear_modulus_in_HSE06_in_GPa": null, "Young's_modulus_in_HSE06_in_GPa": null}, "structure": {"cell": {"a": 3.911}, "sites": [["Pd", "4a", 0, 0, 0]], "relaxed_in": "HSE06", "starting_structure": "a measured one from the Crystallography Open Database"}, "notes_on_the_results": {"notes": ["There are no reliable elastic constants in HSE06. A strained cell lies 1.9 meV per atom lower than it would if its stress were linear in the strain, so the stresses give no reliable elastic constants. That can happen where a strain lets an open shell's orbitals or spins settle into another state, or where the crystal is near an instability.", "A linear fit to the stresses all the same gives, in GPa, C₁₁ = 234, C₁₂ = 149, C₄₄ = 53.5 (atoms relaxed under strains of about 2%). Hill's mean of those gives a bulk modulus of 178 GPa and a shear modulus of 48.7 GPa. These numbers may be far off, and don't count as results."]}, "run_times": {"this_calculation": ["r²SCAN relaxation in a fixed cell for the elastic constants (1 atom, 29×29×29 k-mesh, spin-polarised, 1 step): 19 s on 4 vCPUs (AMD EPYC).", "r²SCAN relaxation in a fixed cell for the elastic constants, 2 runs (1 atom, 29×29×29 k-mesh, spin-polarised, 1 step): 17 s each on 16 vCPUs (AMD EPYC).", "HSE06 relaxation in a fixed cell for the elastic constants, 3 runs (1 atom, 14×14×14 k-mesh, spin-polarised, 1 step): 35 s to 3.0 min each on 16 vCPUs (AMD EPYC), summing to 6.6 min.", "r²SCAN single point for the elastic constants, 13 runs (1 atom, spin-polarised): from 2 s (14×14×14 k-mesh) to 42 s (29×29×29 k-mesh) on 4 vCPUs (AMD EPYC), summing to 2.6 min.", "HSE06 single point for the elastic constants, 2 runs (1 atom, 16×16×16 k-mesh, spin-polarised): 3.0 to 4.0 min each on 16 vCPUs.", "Together these used 4.0 vCPU-hours."]}}